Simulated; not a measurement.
{"film": "NiSi", "face": "NiSi(111)", "precursor": "Ni(Me-amd)2", "co_reactants": ["SiH3N(CH3)2"], "abbreviations": {"HMe-amd": "N,N'-dimethylacetamidine, C4H10N2", "Me-amd": "N,N'-dimethylacetamidinate, C4H9N2"}, "about": "A calculated cycle of thermal atomic layer deposition (ALD), in growth on one face of the film itself, so it says nothing of nucleation on another material. Its values are calculated, and use a measurement only where they say so. The precursor and the process may never have been tried, and volatility wasn't calculated. * marks an adsorbed species, (g) a gas and (s) a solid. Formulas show which atoms are joined, and no multiple bonds.", "caveat": "In rev-vdW-DF2's tests of this slab with Cl, CO and an adatom, a finer k-mesh than the energies' moved an energy of adsorption by up to 0.01 eV (0.8%), a wider cell (where the site was the same) by 0.009 eV (0.7%), and more held layers by 0.03 eV (2.3%), where the percentages are of those energies' mean size.", "series": ["Thermal ALD on NiSi(111) with SiH3N(CH3)2, in which the metal's precursor changes", "Thermal ALD on NiSi(111) from Ni(Me-amd)2, in which the co-reactant changes", "Thermal ALD from Ni(Me-amd)2 and SiH3N(CH3)2, in which the film or its face changes"], "conditions": "Ni(Me-amd)2 at 10 Pa for 2 s, then SiH3N(CH3)2 at 100 Pa for 10 s, each followed by 5 s in vacuum.", "method": {"slab": "The slab was cut from the crystal at rev-vdW-DF2's lattice (a = 5.156, b = 3.364, c = 5.600 Å), and is 8.2 Å thick, with its lowest 57% of atoms held and Ni and Si outermost. In rev-vdW-DF2 it had the lowest surface energy, by only 1 to 3%, of 39 endings of 9 low-index faces that aren't polar, each in its smallest cell, at chemical potentials midway between those of the film's equilibria with its two neighbouring solids.", "dft": "Plane-wave PAW DFT in our DFT code. Each adsorbed fragment and each step was calculated alone on a slab about 11 to 14 Å wide. Learned potentials proposed poses and paths, and rev-vdW-DF2 gave the structures and the adsorbates' harmonic vibrations. r²SCAN+rVV10, optB88-vdW and RPBE are single points on those. optB88-vdW is close kin to rev-vdW-DF2, so their agreement shows little. RPBE has no dispersion, and can leave a molecule unbound on those structures, which acts as a false barrier to its landing, so its kinetics means little for bulky precursors.", "network": "The steps were listed by rule: the loss of each ligand, the scissions of small fragments, chosen transfers of H and of ligands, and the ways to volatile products. A step outside that list may be faster. A metal complex or silane that any of our cycles doses is taken only in the pose in which it lands, even where a step makes it on the face. Some have a form that is lower by 0.2 to about 2 eV, so such a step can be far too slow. A larger ligand breaks down only by the one or two routes that a rough search with the learned potential PET-MAD found easiest, and takes H in one order. That choice matters: for one Ru precursor, adding other cycles' carbon fragments cut the growth 7 to 600 times, and the precursor's own deposition thousands of times.", "rates": "Harmonic transition-state theory, on the adsorbates' own modes less a saddle's lowest, with those under 50 cm⁻¹ raised to that, and ideal gases with their full entropy. There's no tunnelling, and equivalent paths count once. Diffusion and a molecule's landing in its adsorbed state are assumed to have no barrier. An atom joins or leaves a solid, with no barrier, as a bare adatom. On a flat face a lone one usually lies well above the solid, so the last ligand may leave more easily at a real step or island. A metal atom can also do so with one of the face's O, as at a kink, and in a further run with one halogen. Either can give etching, which may or may not be real. Where DFT's layers of a compound film's own elements, or of Al or Zn, gather into islands, atoms also pass straight between those and the solids, which can speed etching as well as growth, though a step's values are a lone adatom's. Other atoms first have to leave theirs.", "simulation": "Our own mean-field rate equations, with 15 sites a nm² and nothing fitted to measurements, ran from the clean face for up to 100 cycles. Residues can go on building up for thousands, so even a growth that isn't marked as still changing may later fall, or stop. By-products never return, one with a metal, Si or B but no C or H leaves no faster than its vapour pressure in that functional allows (where it isn't also a reactant, and the calculated solids and 100 Pa of O2 can make it up; RPBE's is often many powers of ten above the others', and can give false etching), and the face keeps its structure. In a cycle, residues stay on top and block the face, and a solid that their chemical potentials favour is only noted. The precursor was also run by itself, on the steps that all its cycles on this face share, and once more with its metal's carbides, nitrides, oxides and phosphides free to grow and one atomic layer of the film within reach. Any carbon of its own can also become graphite, with no barrier, in a third such run, and in no other. In those three its own O, and its N except on a nitride, are crowded as its other fragments are. No other solid has a surface of its own, so the model can miss the growth of an oxide that ends a real window. The cycles ended sooner only where they repeated exactly, or were very slow to integrate. Any others are marked as still changing if their deposit varied by over 5% plus 0.005 atoms a nm² in the last 30, unless they swing. A swing's mean can depend on the time steps. The metal and each calculated compound of the film's two elements can grow, with no barrier to nucleation or to mixing, though a bare metal atom reaches a compound only through its pure solid, and one atomic layer of the earlier film can react in each cycle, or in the whole of a reactant's run by itself. Many windows rest on that depth. Si or B that nothing takes up stays adsorbed, so its dose limits itself by assumption. Bare foreign adatoms that are under 1e-20 a site name no solid, unless the face also holds islands of them, or bare carbon chains.", "crowding": "A fragment's binding weakens as in DFT's layers of it, or of one with the same two or more atoms other than H, and steeply beyond the densest, which a small cell can make too sharp for a large ligand. Any other, and NH3, is raised by the layer's spreading pressure times its van der Waals footprint, and if it's volatile by at most its binding. Any attraction in DFT's layers is left out, unless single atoms gather into islands. A gas with a calculated vapour pressure counts as volatile above 1e-4 Pa, a sharp switch that can itself start or stop the growth. Only this cycle's own layers lend their curves, so another cycle on this face may crowd the same fragment differently. A molecule that may lie on top of the layer takes almost no room, so one that evaporates slowly can pile up past a layer. A metal complex's saddle is raised as its reactants are, and any other by the mean of its two sides. There are no hydrogen bonds between unlike species, so NH3 and H2O are hindered too much. In 5678 of our rev-vdW-DF2 calculations of a fragment or a saddle in a layer of another, made after this rule was chosen, the mean rise was 0.52 eV, and 0.80 eV by this rule, whose mean error was 0.50 eV (77% of the rises' mean size). 40% of those layers were of O, CO, Cl or F, and 75% on pure metals. A full layer can jam, since a step's products need their whole size in it, which can give a false lack of growth. Growth can be very sensitive to those sizes: making one residue 7% smaller cut one cycle's a hundredfold, and giving fragments that differ only in H their own sizes, in place of one, moved some onsets by over 200 K, in several functionals alike. The model also assumes that H crowds only H, that bare metal atoms crowd only each other, that a co-reactant's own O, N, halogen, Si, B, Al or Zn species crowd only each other (but for O beside a halide or oxide precursor), and that all the rest crowd each other. In DFT's layers those groups do crowd each other. The assumption stands in for a real layer's defects and for reactions on top of it, so the groups' amounts can add up to more than a real face holds. One further run has a single group. Where a layer was calculated in two cells, and its lone fragment binds more strongly in the wider one than in the narrower, that gain counts as part of the crowding here, also for the fragments that take its curve, and so isn't in the printed steps."}, "checks_against_measurements": ["This model missed our pass mark against published processes (70% of each outcome right, and temperatures within 50 K, better than guessing their median and 75% in order). So did an earlier version, whose cases guided its changes. It ran at its own doses, on flat faces, and is fitted to no case, but wasn't built blind to any. Growth counted, self-limited or not, at any temperature that the paper tried, unless one foreign solid stayed favoured. The figures are rev-vdW-DF2's. Its new cases are too few for a pass. Of 6 processes that grew the metal, it grew it in 3, but all of those are just old cases with one more dose. In 6 that grew an oxide or a nitride, it grew no metal, but nothing else either. For 7 precursors, its temperatures of decomposition were a mean 219 K from the published ones (42% of the absolute temperature; +162 K with its sign), or 120 K (23%; +40 K) if their carbon can become graphite, against 85 K for guessing their median. Many of the published ones are only upper bounds, and one is disputed. On the old cases, which are no test of the changes, it grew the metal in 19 of the 24 that did (RPBE in 4, and rev-vdW-DF2 in 2 if every adsorbate crowds every other), and wrongly in 3 of the 11 that didn't. It was off by 78 K (16%; +58 K) in 18 lowest reported temperatures of growth, against 47 K for guessing, and by 267 K (50%; +255 K) in 8 of decomposition, or 126 K (24%; +37 K) with graphite, against 86 K. Temperatures outside 50 to 650 °C count as those ends, and without graphite 9 of the 15 precursors didn't decompose below 650 °C. Most of the processes that grew the metal burn the ligands of Ru, Rh or Ir, and none confirms the model's growth from a chloride, or of a silicide or an aluminide.", "Against the tabulated enthalpies of 26 whole reactions of 12 precursors (halides, carbonyls and RuO₄), for each molecule of precursor, the mean absolute error was 1.57 eV (47% of the mean size) in rev-vdW-DF2, 1.59 (47%) in r²SCAN+rVV10, 1.94 (57%) in optB88-vdW and 1.76 (52%) in RPBE. Every one was too far uphill in every method, so the methods' spread doesn't show this error. VASP repeated three of them in all but RPBE, and was a further 0.05 to 0.36 eV uphill (2% to 13% of the error). In rev-vdW-DF2, 93 differences between them of over 0.3 eV (5.1 on average) were 15% off, and 95% had the right sign. So rev-vdW-DF2 missed our pass mark (0.5 eV and 15%). For 3 that burn two precursors' ligands, the mean absolute error was 5.53 eV (8.9% of the mean size) in rev-vdW-DF2, 4.46 (7.1%) in r²SCAN+rVV10, 5.67 (9.1%) in optB88-vdW and 4.88 (7.8%) in RPBE. So rev-vdW-DF2 missed our pass mark (the same).", "Against 15 barriers of small molecules on Ru, Rh, Ir and NiAl, derived from measurements (three are those of functionals that match molecular beams, one of them RPBE), the mean absolute error was 0.41 eV (46% of the mean size) in rev-vdW-DF2, 0.50 (55%) in r²SCAN+rVV10, 0.35 (39%) in optB88-vdW and 0.16 (18%) in RPBE. On average rev-vdW-DF2 put the 7 from the gas 0.56 eV (77%) too low, the 5 splittings on the surface 0.29 eV (31%) too low and the 3 recombinations 0.28 eV (22%) too high. In rev-vdW-DF2, 29 differences between them of over 0.2 eV (0.87 on average) were 58% off, and 86% had the right sign. So rev-vdW-DF2 missed our pass mark (0.2 eV and 25%, with differences under 50% off and 85% right in sign). RPBE met it. Trends between faces are barely tested. No measured case had a halogen, a precursor or a large ligand, or was on Mo or a silicide.", "Against 9 binding energies of H, O and small molecules on Ru, Rh and Ir, derived from measurements, the mean absolute error was 0.33 eV (29% of the mean size) in rev-vdW-DF2, 0.49 (43%) in r²SCAN+rVV10, 0.33 (29%) in optB88-vdW and 0.29 (25%) in RPBE. In rev-vdW-DF2, all of them were too strong. RPBE's error is mostly that of NH₃ and two alkanes, which it binds too weakly or not at all. In rev-vdW-DF2, 7 differences between them of over 0.2 eV (0.61 on average) were 25% off, and 100% had the right sign. So rev-vdW-DF2 missed our pass mark (0.2 eV and 25%, with differences under 50% off and 85% right in sign). Trends between faces are barely tested. No measured case had a halogen, a precursor or a large ligand, or was on Mo or a compound."], "this_network": {"fragments": 75, "steps": {"with a saddle": 111, "with no saddle on their lowest proposed path": 1}, "layers": 16}, "how_steps_are_given": "Each functional's list is the reaction energy and the barrier (electronic, in eV), and log10 of the rate constant per second at 200, 300 and 400 °C. All are for the bare face, and count from reactants that lie apart, so crowding changes them. A rate is the constant times each reactant's coverage, and a landing's is for one site at its dose's pressure. The bonds and the prefactor are rev-vdW-DF2's, and the prefactor goes with the electronic barrier at 300 °C. The lists of fastest steps rank only scissions, chosen transfers and desorption, and not additions or most other reverse steps, which may be faster.", "cycle": {"simulation": "rev-vdW-DF2's at 150 °C", "outcome": "unlimited growth, off the film's composition, with solid C favoured", "its last cycle's balance for each Ni atom, to two figures, without traces but with side reactions, which an endless supply of gas can make huge": "Ni(Me-amd)2(g) → 0.97 Ni(s) + 2 CH3NC(CH3)NCH2(g) + 0.07 HCN(g) + 1.1 H2(g)", "doubt": "For its gases to leave at 150 °C, the model's crowding has to weaken their binding: CH3NC(CH3)NCH2's by at least 1.4 eV. On a real face they may stay, or react in another way.", "route": "One closed route along that cycle's net flows, for one unit of Ni. Others run beside it, so its net reaction needn't be the balance. On balance this route takes up no SiH3N(CH3)2.", "net": {"reaction": "Ni(Me-amd)2(g) → Ni(s) + 2 CH3NC(CH3)NCH2(g) + H2(g)", "electronic energy, and free energy at 200, 300 and 400 °C with each gas at 1 bar, in eV": {"rev-vdW-DF2": [1.84, 0.12, -0.17, -0.46], "r²SCAN+rVV10": [2.14, 0.43, 0.13, -0.16], "optB88-vdW": [1.84, 0.13, -0.17, -0.46], "RPBE": [1.48, -0.24, -0.53, -0.83]}, "agreement": "The functionals disagree on the sign at 300 °C, where they differ by up to 0.66 eV, or 264% of its mean size.", "by_other_methods": {"about": "Enthalpy at 298 K, partly from measurement. The gases and the solid's free atoms are in each method, in Gaussians, with rev-vdW-DF2's vibrations. The atoms condense by their elements' measured enthalpies of sublimation (CRC Handbook, 2000), and a compound forms from its elements in rev-vdW-DF2. It has no spin–orbit coupling, whose lowering of a heavy atom would put deposition further downhill. No rate or simulation uses it. Against the tabulated enthalpies of 12 reductions of gaseous halides and oxides by H₂, the mean absolute error was 0.46 eV (20% of the mean size) in ωB97M-V, 0.55 (23%) in ωB97M(2) and 0.35 (15%) in CCSD(T). So ωB97M-V missed our pass mark (0.5 eV and 15%). On the 26 reactions by which the slabs' methods were checked, the mean absolute error was 0.72 eV (21% of the mean size) in ωB97M-V, 0.85 (25%) in ωB97M(2) and 0.32 (9.4%) in CCSD(T). On the 3 that burn ligands, the mean absolute error was 1.68 eV (2.7% of the mean size) in ωB97M-V, 1.68 (2.7%) in ωB97M(2) and 0.32 (2.1%) in CCSD(T) (on the 1 that gave a value). No scored case had Rh or Ir. The double hybrid ωB97M(2) can break down on Ni and Co complexes: it gives 4.0 eV for Ni(CO)4 → Ni + 4 CO, over twice CCSD(T)'s 1.9. No scored case had Co.", "enthalpy_at_25_°C_eV": {"CCSD(T)": 1.85, "ωB97M-V": 1.36, "ωB97M(2)": 2.3}}}, "doses": [{"dose": "Ni(Me-amd)2", "sum": "Ni(Me-amd)2(g) → Ni(s) + 2 CH3NC(CH3)NCH2(g) + H2(g)", "steps": [{"step": "Ni(Me-amd)2(g) → Ni(Me-amd)2*", "rev-vdW-DF2": [-4.87, 0.0, 3.7, 3.7, 3.7], "r²SCAN+rVV10": [-5.34, 0.0, 3.7, 3.7, 3.7], "optB88-vdW": [-4.96, 0.0, 3.7, 3.7, 3.7], "RPBE": [-2.36, 0.0, 3.7, 3.7, 3.7]}, {"step": "Ni(Me-amd)2* → Ni(Me-amd)* + Me-amd*", "rev-vdW-DF2": [-1.25, 0.2, 10.7, 11.1, 11.3], "r²SCAN+rVV10": [-1.33, 0.25, 10.2, 10.7, 11.0], "optB88-vdW": [-1.16, 0.21, 10.6, 11.0, 11.3], "RPBE": [-1.64, 0.15, 11.2, 11.5, 11.7], "bonds_at_the_saddle": "Ni–N 2.19 Å", "log10_prefactor": 12.9}, {"step": "Ni(Me-amd)* → Ni(CH3NC(CH3)NCH2)* + H*", "times": "2", "rev-vdW-DF2": [-0.38, 1.35, 0.0, 2.3, 3.9], "r²SCAN+rVV10": [-0.54, 1.31, 0.5, 2.7, 4.2], "optB88-vdW": [-0.41, 1.43, -0.8, 1.6, 3.3], "RPBE": [-0.27, 1.48, -1.4, 1.1, 2.9], "bonds_at_the_saddle": "C–H 1.69 Å", "log10_prefactor": 14.1}, {"step": "Ni(CH3NC(CH3)NCH2)* → Ni* + CH3NC(CH3)NCH2*", "times": "2", "rev-vdW-DF2": [0.2, 0.81, 3.2, 4.7, 5.7], "r²SCAN+rVV10": [0.24, 0.83, 3.0, 4.6, 5.6], "optB88-vdW": [0.23, 0.88, 2.5, 4.1, 5.3], "RPBE": [0.39, 1.14, -0.3, 1.8, 3.3], "bonds_at_the_saddle": "Ni–N 3.02 Å", "log10_prefactor": 11.8}, {"step": "Ni* + Me-amd* → Ni(Me-amd)*", "rev-vdW-DF2": [0.07, 0.7, 5.7, 7.0, 7.9], "r²SCAN+rVV10": [0.13, 0.78, 4.8, 6.2, 7.2], "optB88-vdW": [0.06, 0.68, 5.9, 7.1, 8.0], "RPBE": [-0.15, 0.57, 7.1, 8.1, 8.8], "bonds_at_the_saddle": "Ni–N 2.04 Å", "log10_prefactor": 13.1}, {"step": "CH3NC(CH3)NCH2* → CH3NC(CH3)NCH2(g)", "times": "2", "rev-vdW-DF2": [3.27, 3.27, -13.8, -8.0, -3.9], "r²SCAN+rVV10": [3.65, 3.65, -17.9, -11.3, -6.7], "optB88-vdW": [3.28, 3.28, -14.0, -8.1, -4.0], "RPBE": [1.87, 1.87, 1.1, 4.3, 6.6], "log10_prefactor": 20.7}, {"step": "2 H* → H2*", "rev-vdW-DF2": [1.15, 1.33, -0.4, 2.0, 3.7], "r²SCAN+rVV10": [1.43, 1.52, -2.3, 0.4, 2.3], "optB88-vdW": [1.15, 1.39, -1.0, 1.5, 3.2], "RPBE": [1.08, 1.35, -0.6, 1.8, 3.5], "bonds_at_the_saddle": "H–H 0.88 Å", "log10_prefactor": 13.7}, {"step": "H2* → H2(g)", "rev-vdW-DF2": [0.07, 0.07, 10.9, 10.9, 10.8], "r²SCAN+rVV10": [0.06, 0.06, 11.0, 11.0, 10.9], "optB88-vdW": [0.08, 0.08, 10.7, 10.7, 10.7], "RPBE": [-0.02, 0.0, 11.8, 11.6, 11.4], "log10_prefactor": 11.5}, {"step": "Ni* → Ni(s)", "reaction_energy_eV": {"rev-vdW-DF2": 0.51, "r²SCAN+rVV10": 0.51, "optB88-vdW": 0.49, "RPBE": 0.59}}]}]}, "competing_reactions": {"fastest_steps_of_each_reactant_and_ligand": {"Ni(Me-amd)2*": [{"step": "Ni(Me-amd)2* → Ni(Me-amd)* + Me-amd*", "values": "as above"}, {"step": "Ni(Me-amd)2* → Ni(CH3NC(CH3)NCH2)(Me-amd)* + H*", "rev-vdW-DF2": [-1.02, 1.41, -1.2, 1.2, 2.8], "r²SCAN+rVV10": [-1.19, 1.48, -2.0, 0.5, 2.3], "optB88-vdW": [-1.0, 1.42, -1.4, 1.0, 2.7], "RPBE": [-1.09, 1.4, -1.2, 1.2, 2.9], "bonds_at_the_saddle": "C–H 1.92 Å", "log10_prefactor": 13.5}, {"step": "Ni(Me-amd)2* + H* → Ni(Me-amd)* + HMe-amd*", "rev-vdW-DF2": [-0.93, 1.67, -3.2, -0.1, 2.0], "r²SCAN+rVV10": [-0.96, 1.92, -5.8, -2.3, 0.1], "optB88-vdW": [-0.79, 1.73, -3.8, -0.6, 1.6], "RPBE": [-1.16, 1.53, -1.6, 1.1, 3.1], "bonds_at_the_saddle": "Ni–N 3.06 Å, N–H 1.31 Å", "log10_prefactor": 14.6}, {"step": "Ni(Me-amd)2* → Ni(Me-amd)2(g)", "rev-vdW-DF2": [4.87, 4.87, -28.4, -19.6, -13.4], "r²SCAN+rVV10": [5.34, 5.34, -33.3, -23.7, -16.9], "optB88-vdW": [4.96, 4.96, -29.3, -20.4, -14.1], "RPBE": [2.36, 2.36, -1.6, 2.5, 5.4], "log10_prefactor": 23.3}], "SiH3N(CH3)2*": [{"step": "SiH3N(CH3)2* → N(CH3)2* + SiH3*", "rev-vdW-DF2": [-0.63, 0.0, 13.0, 13.1, 13.1], "r²SCAN+rVV10": [-0.68, 0.0, 13.0, 13.1, 13.1], "optB88-vdW": [-0.67, 0.0, 13.0, 13.1, 13.1], "RPBE": [-0.93, 0.0, 13.0, 13.1, 13.1], "bonds_at_the_saddle": "N–Si 2.69 Å", "log10_prefactor": 13.1}, {"step": "SiH3N(CH3)2* → SiH2N(CH3)2* + H*", "rev-vdW-DF2": [-1.13, 0.08, 11.5, 11.6, 11.7], "r²SCAN+rVV10": [-1.3, 0.06, 11.7, 11.7, 11.8], "optB88-vdW": [-1.07, 0.13, 11.0, 11.2, 11.3], "RPBE": [-1.14, 0.12, 11.1, 11.3, 11.4], "bonds_at_the_saddle": "Si–H 1.51 Å", "log10_prefactor": 12.3}, {"step": "SiH3N(CH3)2* → SiH3N(CH3)2(g)", "rev-vdW-DF2": [1.21, 1.21, 6.2, 8.2, 9.6], "r²SCAN+rVV10": [1.4, 1.4, 4.3, 6.6, 8.3], "optB88-vdW": [1.24, 1.24, 6.0, 8.0, 9.5], "RPBE": [0.09, 0.09, 13.0, 13.1, 13.1], "log10_prefactor": 18.9}], "Me-amd*": [{"step": "Me-amd* → CH3CNCH3* + CH3N*", "rev-vdW-DF2": [-0.45, 0.5, 8.3, 9.1, 9.7], "r²SCAN+rVV10": [-0.49, 0.49, 8.4, 9.2, 9.8], "optB88-vdW": [-0.49, 0.48, 8.6, 9.4, 9.9], "RPBE": [-0.49, 0.65, 6.8, 7.8, 8.6], "bonds_at_the_saddle": "N–C 1.89 Å", "log10_prefactor": 13.6}, {"step": "Me-amd* → CH3NC(CH3)NCH2* + H*", "rev-vdW-DF2": [-0.11, 1.38, 0.0, 2.3, 3.9], "r²SCAN+rVV10": [-0.18, 1.45, -0.8, 1.6, 3.3], "optB88-vdW": [-0.12, 1.37, 0.1, 2.3, 3.9], "RPBE": [-0.03, 1.58, -2.1, 0.5, 2.3], "bonds_at_the_saddle": "C–H 2.92 Å", "log10_prefactor": 14.4}]}, "the_precursor_alone": {"about": "One dose and purge of the precursor on the clean face at 400 °C, in rev-vdW-DF2's simulation.", "gases_given_off_less_taken_up_per_nm2": {"CH3NC(CH3)NCH2(g)": 18000, "Ni(Me-amd)2(g)": -9600, "H2(g)": 9500, "CH3CHNCH3(g)": 620, "HCN(g)": 590, "HMe-amd(g)": 72, "CH2NH(g)": 22}, "left_on_each_nm2": {"Ni*": 7.8, "N*": 3.9, "Ni(CH3NC(CH3)NCH2)*": 0.97, "CCN*": 0.4}, "one_of_its_routes": "Ni(Me-amd)2(g) → Ni(s) + 2 CH3NC(CH3)NCH2(g) + H2(g)", "steps": [{"step": "Ni(Me-amd)2(g) → Ni(Me-amd)2*", "values": "as above"}, {"step": "Ni(Me-amd)2* → Ni(Me-amd)* + Me-amd*", "values": "as above"}, {"step": "Ni(Me-amd)* → Ni(CH3NC(CH3)NCH2)* + H*", "times": "2", "values": "as above"}, {"step": "Ni(CH3NC(CH3)NCH2)* → Ni* + CH3NC(CH3)NCH2*", "times": "2", "values": "as above"}, {"step": "Ni* + Me-amd* → Ni(Me-amd)*", "values": "as above"}, {"step": "CH3NC(CH3)NCH2* → CH3NC(CH3)NCH2(g)", "times": "2", "values": "as above"}, {"step": "2 H* → H2*", "values": "as above"}, {"step": "H2* → H2(g)", "values": "as above"}, {"step": "Ni* → Ni(s)", "values": "as above"}]}, "by_thermodynamics": {"about": "Each reactant's most favourable overall reaction by itself or with the film, whatever its rate, among the calculated solids and this network's gases, by rev-vdW-DF2's free energy at 300 °C.", "Ni(Me-amd)2": {"reaction": "23 NiSi(s) + Ni(Me-amd)2(g) → 12 Ni2Si(s) + Si3N4(s) + 8 SiC(s) + 9 H2(g)", "electronic energy, and free energy at 200, 300 and 400 °C with each gas at 1 bar, in eV": {"rev-vdW-DF2": [-8.22, -13.68, -14.43, -15.18], "r²SCAN+rVV10": [-9.9, -15.35, -16.11, -16.86], "optB88-vdW": [-9.29, -14.75, -15.51, -16.26], "RPBE": [-4.71, -10.17, -10.93, -11.68]}, "agreement": "The functionals agree on the sign at 300 °C, where they differ by up to 5.18 eV, or 36% of its mean size."}, "SiH3N(CH3)2": {"reaction": "7/2 NiSi(s) + SiH3N(CH3)2(g) → 7/4 Ni2Si(s) + 1/4 Si3N4(s) + 2 SiC(s) + 9/2 H2(g)", "electronic energy, and free energy at 200, 300 and 400 °C with each gas at 1 bar, in eV": {"rev-vdW-DF2": [-1.51, -3.78, -4.11, -4.44], "r²SCAN+rVV10": [-1.75, -4.02, -4.35, -4.69], "optB88-vdW": [-1.69, -3.96, -4.29, -4.62], "RPBE": [-0.45, -2.72, -3.05, -3.38]}, "agreement": "The functionals agree on the sign at 300 °C, where they differ by up to 1.30 eV, or 33% of its mean size."}}, "decomposition_in_the_gas": {"method": "Single points in Gaussian bases in our DFT code, on PBE0-D3(BJ) structures, for the single steps that a search with the learned potential OrbMol-v2 found likeliest. Saddles have transition-state theory's rates, and bonds that break without one a ceiling, from rejoining at every collision. The rates are for 10 Pa of the vapour in 100 Pa of N2, and are forward ones alone, so less is lost where the products rejoin. Surfaces, chains and routes of several steps aren't counted, and can be far faster. Against 5 measured rates of silanes' and aluminium alkyls' eliminations at high pressure, the rates were off by a mean factor of 18.1 in ωB97M-V, 19.8 in PBE0-D3(BJ) and 86.0 in r²SCAN-D4. As free-energy barriers, in ωB97M-V, 8 differences between them of over 0.2 eV (0.68 on average) were 29% off, and 100% had the right sign. So ωB97M-V missed our pass mark (tenfold, with differences under 50% off and 85% right in sign). No transition metal's rate was checked, nor the slowing at low pressure. These rates aren't in the simulation.", "Ni(Me-amd)2": {"fastest_at_400_°C": "Ni(Me-amd)2 → NiH(Me-amd) + CH3NC(CH3)NCH2", "doubts": ["Some of these results are doubtful; see the notes after them."], "log10 of a ceiling on the calculated channels' forward rate per second at 200, 300 and 400 °C": {"ωB97M-V": [-7.4, -2.3, 1.3], "PBE0-D3(BJ)": [-8.8, -3.4, 0.4], "r²SCAN-D4": [-7.5, -3.5, -0.3], "ωB97M(2)": [-10.5, -4.7, -1.8], "CCSD(T)": [-9.3, -5.1, -1.8]}, "notes_on_the_results": {"doubts": ["The fastest channel, Ni(Me-amd)2 → NiH(Me-amd) + CH3NC(CH3)NCH2, needs a change of spin, so its real rate may be lower by many powers of ten.", "ωB97M-V's energy of Ni(Me-amd)2 → NiH(Me-amd) + CH3NC(CH3)NCH2 is 43 kJ/mol below CCSD(T)'s 326 (both electronic), so the main value is unsure.", "The energy of Ni(Me-amd)2 → NiH(Me-amd) + CH3NC(CH3)NCH2 by ωB97M(2) lies 43 kJ/mol outside the other functionals' 283 to 305 (all electronic). Either side may be wrong."]}}, "SiH3N(CH3)2": {"fastest_at_400_°C": "SiH3N(CH3)2 → SiHN(CH3)2 + H2", "log10 of the calculated channels' forward rate per second at 200, 300 and 400 °C": {"ωB97M-V": [-14.8, -9.8, -6.3], "PBE0-D3(BJ)": [-13.4, -8.7, -5.3], "r²SCAN-D4": [-12.9, -8.3, -4.9], "ωB97M(2)": [-15.8, -10.6, -7.0], "CCSD(T)": [-15.0, -10.0, -6.5]}}}}, "simulated_growth": {"about": "Simulated every 25 °C. Growth is the metal's atoms a nm² in the last cycle, and counts from 0.15. It's unlimited, as in chemical vapour deposition, if it's over 30 or if a dose of the precursor by itself still deposits over a quarter as much after 200 to 1,900 s of it, on the shared steps, which lack any traps or routes that this cycle's add. That deposit may then still be changing, by tenfold or more. What one reactant deposits otherwise is named at about that share, and etching is a net loss of the metal. Such rates assume an endless supply of gas. Self-limited growth needn't be saturated, since the cycle may clear the residues that stop a reactant by itself. A window is where growth is self-limited, the metal's share of the deposit is within 9 at.% of the film's, the precursor doesn't go on depositing with its residues, and no foreign solid is named. One is named only if it's favoured at the end of every dose (in unlimited growth, of the precursor's), among the elements and the incomplete set of compounds, nearly all binary, that were calculated. The face also has to hold over one atom a nm² of each of its foreign elements, even if only in whole ligands, so a solid may be favoured within a window too. Of several, the one that gains most for each of its atoms is named, though another may be more stable. Where the cycles swing, and no solid passes that test in all of them, one that passes it in over half of them is named. Wherever growth passed those tests as self-limited, up to five cycles were also run with the precursor's dose 100 times as long, and likewise with that of any co-reactant with Al or Zn. The precursor's part of a deposit is its metal, and that co-reactant's is all the rest. Unless that part was then under 4.5 atoms a nm², or under 7.5 times the usual growth, whole runs followed with the dose 10 and 100 times as long, and one that swings gives its mean. A rise from one length to the next is steep if each usual dose's length adds over 0.15 atoms a nm², and over a quarter of the usual growth. Growth doesn't count as self-limited where that part passes 45 atoms a nm² (80 for the precursor on a metal, with a co-reactant of Si or B, or with one of Al or Zn where the precursor alone deposits under 0.15) with or after a steep rise, even if it then levels off. Where the hundredfold dose gave under 45, but over 13.5 and over 22.5 times the usual growth, a dose 1,000 times as long was run too, which counts only if its own rise is steep. All those runs start from the clean face, which a longer dose can poison sooner, so a rise can be missed. The amounts are given up to 400 °C, and not for the further runs. All four functionals put every checked deposition from a halide, a carbonyl or RuO4 too far uphill, by about half of its enthalpy's mean size, so a lack of growth, or etching, may be false even where they agree.", "doubt": "Any metal from the precursor by itself grows at this compound face's rates, though it would soon cover the face, so such growth may be false. As the precursor lands, a ligand already lets go of much of its hold on the metal, so its binding includes that, and its first barriers aren't those of the whole molecule. Whether a search finds such a form is partly chance, and can make similar precursors' binding differ by over 2 eV. The precursor's carbon has no sink in the model's main runs, so any that stays shuts the face, and limits the growth by assumption. A lack of deposition by the precursor alone, or a window's upper end, is therefore no sign that it's stable. In the other limit, if its carbon can also become graphite with no barrier, which may be too easy, the precursor alone first goes on depositing at 150 °C in rev-vdW-DF2. Only bare C atoms and chains become graphite, so any other fragments can jam the face, and delay that by over 100 K. Growth counts as self-limited at 175 to 275 °C in optB88-vdW, though it's unlimited at a lower temperature. Only thresholds tell the two apart, so it may still rise in step with the dose. At 125 °C in rev-vdW-DF2, where no growth is given, Ni starts to deposit within 200 more cycles, though perhaps not as the pure film. A functional was run so long at one temperature at most, so growth may start late at others too. At 225 °C in rev-vdW-DF2; 200 and 300 °C in r²SCAN+rVV10; 150 °C in RPBE the cycles don't settle, but swing, and their mean is given. Such swings need the model's uniform layer, and may not be real. In rev-vdW-DF2 at 400 °C a dose converts or removes nearly all of the main solid in the one layer within reach, so with a deeper reach it might go on. Near or below the simulated amounts of N*, DFT's layers rebuild the face or react, so their saturation is unsure, and a real face may go on reacting.", "rev-vdW-DF2": {"outcomes": {"50 to 125 °C": "no growth of NiSi, with solid C favoured", "150 to 325 °C": "unlimited growth, off the film's composition, with solid C favoured", "350 to 375 °C": "no growth of NiSi, with solid C favoured", "400 to 450 °C": "unlimited growth, off the film's composition, with solid C favoured; a dose converts or removes nearly all of the main solid within reach, so the amounts may depend on that assumed depth", "475 to 575 °C": "unlimited growth, off the film's composition, with solid C favoured; a dose converts or removes nearly all of the main solid within reach, so the amounts may depend on that assumed depth; the precursor by itself deposits more if its residues can form Ni3C (which is unstable to its elements at 300 °C, and so stands for an impure film)", "600 to 650 °C": "unlimited growth, off the film's composition, with solid C favoured; the precursor by itself deposits more if its residues can form Ni3C (which is unstable to its elements at 300 °C, and so stands for an impure film)"}, "°C": [100, 150, 200, 250, 300, 350, 400], "Ni in a cycle": [0, 0.71, 5.7, 43, 13, 0.06, 7300], "Si in a cycle": [0, 0.0064, 12, 86, 25, 0.12, 15000], "Ni from the precursor alone, with no sink for its carbon": [0, 0.31, 4.5, 52, 360, 820, 15], "the same if its residues can form solids": [0, 0.31, 4.5, 51, 350, 790, 50], "Ni from the precursor alone, if its residues can form solids, and its carbon graphite, with no barrier": [0, 0.31, 4.5, 51, 410, 2300, 8700], "still_changing_in_the_last_cycle": "125 to 150 and 275 to 375 °C", "earlier_cycles_that_did_grow_where_the_last_doesn't,_if_ten_or_more": {"350 °C": 63, "375 °C": 25}, "where_the_layer_swings_from_cycle_to_cycle_so_that_the_last_ones'_mean_is_given": "225 to 250 °C", "C left in broken ligands by its first dose": [18, 17, 8.3, 21, 11, 8.9, 4.7], "at_125_°C_where_the_cycles_give_no_growth": {"left_on_each_nm2": {"Ni*": 7.8, "SiN(C(CH3)(NCH3))(CH3)*": 2.7, "H*": 2.6, "Ni(Me-amd)*": 2.6}, "Ni in a cycle, as the mean of the last 20 of 200 more": 0.74, "most_limiting_step": "None was confirmed. Making Ni(Me-amd)* → Ni(CH3NC(CH3)NCH2)* + H* ten times faster both ways raises the growth a few cycles later from 0.12 to 0.88, the most of 14 tried that pile up no residue, but that gain fades. Over the last 20 of 200 more cycles the mean growth is 0.93 with that haste, and 0.74 without. No other step was followed so long."}}, "r²SCAN+rVV10": {"outcomes": {"50 °C": "no growth of NiSi, with solid Si3N4 favoured", "75 to 125 °C": "no growth of NiSi, with solid C favoured", "150 to 225 °C": "unlimited growth, off the film's composition, with solid C favoured", "250 °C": "no growth of NiSi, with solid C favoured", "275 to 300 °C": "unlimited growth, off the film's composition, with solid C favoured", "325 to 375 °C": "no growth of NiSi, with solid C favoured", "400 °C": "no growth of NiSi, with solid C favoured; the precursor by itself deposits more if its residues can form Ni3C (which is unstable to its elements at 300 °C, and so stands for an impure film)", "425 to 525 °C": "unlimited growth, off the film's composition, with solid C favoured; a dose converts or removes nearly all of the main solid within reach, so the amounts may depend on that assumed depth", "550 to 625 °C": "no growth of NiSi, with solid C favoured; the precursor by itself deposits more if its residues can form Ni3C (which is unstable to its elements at 300 °C, and so stands for an impure film)", "650 °C": "unlimited growth, off the film's composition, with solid C favoured; the precursor by itself deposits more if its residues can form Ni3C (which is unstable to its elements at 300 °C, and so stands for an impure film)"}, "°C": [100, 150, 200, 250, 300, 350, 400], "Ni in a cycle": [0, 1.0, 5.3, 0.15, 120, 0.015, 0.0056], "Si in a cycle": [0, 0, 2.7, 0.29, 230, 0.029, 0.011], "Ni from the precursor alone, with no sink for its carbon": [0, 0.82, 8.7, 62, 400, 130, 1.5], "the same if its residues can form solids": [0, 0.82, 8.7, 62, 400, 100, 4.7], "Ni from the precursor alone, if its residues can form solids, and its carbon graphite, with no barrier": [0, 0.82, 8.7, 63, 440, 1200, 3000], "still_changing_in_the_last_cycle": "150, 225 to 275 and 325 to 375 °C", "earlier_cycles_that_did_grow_where_the_last_doesn't,_if_ten_or_more": {"250 °C": 99, "325 °C": 86, "350 °C": 21, "375 °C": 10, "400 °C": 10}, "where_the_layer_swings_from_cycle_to_cycle_so_that_the_last_ones'_mean_is_given": "200 and 300 °C", "C left in broken ligands by its first dose": [19, 18, 19, 19, 18, 11, 7.9], "at_125_°C_where_the_cycles_give_no_growth": {"left_on_each_nm2": {"Ni*": 7.8, "CH2N*": 6.4, "SiN(C(CH3)(NCH3))(CH3)*": 2.8, "H*": 2.7}, "most_limiting_step": "Ni(Me-amd)* → Ni(CH3NC(CH3)NCH2)* + H*, in the dose and purge of SiH3N(CH3)2. Its barrier on the bare face is 1.31 eV. Made ten times faster both ways, it raises the growth a few cycles later from 0.094 to 0.46, the most of 6 tried that pile up no residue. Over the last 20 of 200 more cycles the mean growth is 1.7 with that haste, and 0.14 without."}}, "optB88-vdW": {"outcomes": {"50 to 125 °C": "no growth of NiSi, with solid C favoured", "150 °C": "unlimited growth, off the film's composition, with solid C favoured", "175 °C": "self-limited growth, off the film's composition, with solid Si3N4 favoured", "200 °C": "self-limited growth, off the film's composition, with solid C favoured", "250 °C": "self-limited growth, with solid C favoured; a dose converts or removes nearly all of the main solid within reach, so the amounts may depend on that assumed depth", "275 °C": "self-limited growth, off the film's composition, with solid C favoured; a dose converts or removes nearly all of the main solid within reach, so the amounts may depend on that assumed depth", "300 °C": "growth, off the film's composition, with solid Si3N4 favoured; the deposit rises steeply with a longer dose of Ni(Me-amd)2, to several layers", "325 to 350 °C": "unlimited growth, off the film's composition, with solid C favoured", "375 to 400 °C": "unlimited growth, off the film's composition, with solid C favoured; a dose converts or removes nearly all of the main solid within reach, so the amounts may depend on that assumed depth", "425 to 625 °C": "unlimited growth, off the film's composition, with solid C favoured; a dose converts or removes nearly all of the main solid within reach, so the amounts may depend on that assumed depth; the precursor by itself deposits more if its residues can form Ni3C (which is unstable to its elements at 300 °C, and so stands for an impure film)", "650 °C": "unlimited growth, off the film's composition, with solid C favoured; the precursor by itself deposits more if its residues can form Ni3C (which is unstable to its elements at 300 °C, and so stands for an impure film)"}, "°C": [100, 150, 200, 250, 300, 350, 400], "Ni in a cycle": [0, 0.16, 5.7, 17, 7.7, 4.4, 3800], "Si in a cycle": [0, 0.034, 3.3, 19, 15, 8.8, 7600], "Ni from the precursor alone, with no sink for its carbon": [0, 0.058, 0.71, 2.7, 1.7, 14, 150], "the same if its residues can form solids": [0, 0.058, 1.2, 2.4, 1.7, 13, 480], "Ni from the precursor alone, if its residues can form solids, and its carbon graphite, with no barrier": [0, 0.058, 1.2, 3.7, 45, 370, 1800], "atoms a nm² in a cycle with longer doses of Ni(Me-amd)2": {"175 °C": {"times as long": [1, 10, 100], "Ni": [1.3, 2.6, 16], "Si": [0.013, 0, 0]}, "200 °C": {"times as long": [1, 10, 100], "Ni": [5.7, 8.6, 79], "Si": [3.3, 2.8, 0.12]}, "225 °C, where a longer dose's amounts are still changing": {"times as long": [1, 10, 100], "Ni": [10, 24, 210], "Si": [7.2, 5.3, 4.5]}, "250 °C, where a longer dose's amounts are still changing": {"times as long": [1, 10, 100], "Ni": [17, 9.9, 18], "Si": [19, 20, 6.9]}, "275 °C, where a longer dose's amounts are still changing": {"times as long": [1, 10, 100], "Ni": [22, 42, 94], "Si": [44, 85, 190]}, "300 °C": {"times as long": [1, 10, 100], "Ni": [7.7, 43, 9700], "Si": [15, 86, 14000]}}, "still_changing_in_the_last_cycle": "150, 300 and 350 °C", "C left in broken ligands by its first dose": [18, 18, 12, 5.7, 3.7, 2.3, 0.9], "at_125_°C_where_the_cycles_give_no_growth": {"left_on_each_nm2": {"Ni*": 5.6, "CH2N*": 5.3, "H*": 2.6, "SiN(C(CH3)(NCH3))(CH3)*": 2.5}, "most_limiting_step": "None was confirmed. Making CH2N* → CH2* + N* ten times faster both ways raises the growth a few cycles later from 0.0071 to 0.02, the most of 19 tried that pile up no residue, but that gain fades. Over the last 20 of 200 more cycles the mean growth is 0.015 with that haste, and 0.016 without. No other step was followed so long."}}, "RPBE": {"outcomes": {"50 °C": "no growth of NiSi, with solid Si3N4 favoured", "75 °C": "no growth of NiSi, with solid C favoured", "100 to 125 °C": "no growth of NiSi, with solid Si3N4 favoured", "150 to 175 °C": "self-limited growth, off the film's composition, with solid C favoured", "200 to 225 °C": "self-limited growth, with solid C favoured; a dose converts or removes nearly all of the main solid within reach, so the amounts may depend on that assumed depth", "250 to 300 °C": "self-limited growth, off the film's composition; a dose converts or removes nearly all of the main solid within reach, so the amounts may depend on that assumed depth", "325 to 350 °C": "unlimited growth, off the film's composition, with solid C favoured; a dose converts or removes nearly all of the main solid within reach, so the amounts may depend on that assumed depth", "375 to 650 °C": "unlimited growth, off the film's composition, with solid C favoured"}, "°C": [100, 150, 200, 250, 300, 350, 400], "Ni in a cycle": [0, 0.46, 5.0, 10, 25, 100, 980], "Si in a cycle": [0, 0.24, 3.9, 6.9, 16, 52, 70], "Ni from the precursor alone, with no sink for its carbon": [0.015, 0.015, 0.037, 0.45, 5.4, 87, 980], "Ni from the precursor alone, if its residues can form solids, and its carbon graphite, with no barrier": [0.015, 0.015, 0.037, 0.44, 5.4, 87, 980], "atoms a nm² in a cycle with longer doses of Ni(Me-amd)2": {"275 °C": {"times as long": [1, 10, 100], "Ni": [18, 34, 150], "Si": [12, 19, 50]}, "300 °C": {"times as long": [1, 10, 100], "Ni": [25, 71, 530], "Si": [16, 37, 54]}}, "where_the_layer_swings_from_cycle_to_cycle_so_that_the_last_ones'_mean_is_given": "150 °C", "C left in broken ligands by its first dose": [13, 7.0, 0.88, 1.7, 11, 7.1, 1.9], "at_125_°C_where_the_cycles_give_no_growth": {"left_on_each_nm2": {"CH2N*": 5.0, "H*": 2.6, "Ni*": 2.6, "SiN(C(CH3)(NCH3))(CH3)*": 2.1}, "most_limiting_step": "CH2N* → HCN* + H*, in the dose and purge of SiH3N(CH3)2. Its barrier on the bare face is 1.39 eV. Made ten times faster both ways, it raises the growth a few cycles later from 0.05 to 0.21, the most of 14 tried that pile up no residue. Over the last 20 of 200 more cycles the mean growth is 0.23 with that haste, and 0.05 without."}}, "rev-vdW-DF2, if every adsorbate crowds every other": {"50 to 125 °C": "no growth of NiSi, with solid Si3N4 favoured", "150 °C": "self-limited growth, off the film's composition, with solid Si3N4 favoured", "175 °C": "no growth of NiSi, with solid C favoured", "200 to 250 °C": "no growth of NiSi, with solid Si3N4 favoured", "275 to 325 °C": "no growth of NiSi", "350 °C": "unlimited growth, off the film's composition, with solid Si3N4 favoured", "375 to 650 °C": "unlimited growth, off the film's composition, with solid C favoured"}}, "one_simulated_cycle": {"about": "Cycle 100 of rev-vdW-DF2's simulation at 150 °C, on each nm². Only the largest amounts are given.", "doses": [{"dose": "Ni(Me-amd)2", "gases_given_off_less_taken_up": {"CH3NC(CH3)NCH2(g)": 1.4, "Ni(Me-amd)2(g)": -0.73, "H2(g)": 0.28, "HCN(g)": 0.018}, "left_after_its_purge": {"N*": 10, "Ni*": 7.8, "H*": 2.6, "Ni(Me-amd)*": 2.4, "CH2*": 0.61, "Ni(CH3NC(CH3)NCH2)*": 0.35}, "change_in_solids": {"Ni(s)": 0.65}}, {"dose": "SiH3N(CH3)2", "gases_given_off_less_taken_up": {"H2(g)": 0.47, "CH3NC(CH3)NCH2(g)": 0.053, "HCN(g)": 0.031, "CH3NCH2(g)": 0.0076, "SiH3N(CH3)2(g)": -0.0054}, "left_after_its_purge": {"N*": 10, "Ni*": 7.8, "H*": 2.6, "Ni(Me-amd)*": 1.5, "Ni(CH3NC(CH3)NCH2)*": 1.2, "CH2*": 0.61}, "change_in_solids": {"Ni(s)": 0.037}}], "atoms_still_piling_up_in_each_cycle": {"H": 0.072, "C": 0.03, "Ni": 0.023}}, "simulated_window_up_to_400_°C": {"rev-vdW-DF2": "none", "r²SCAN+rVV10": "none", "optB88-vdW": "none", "RPBE": "none", "agreement": "No functional has one.", "rev-vdW-DF2, if every adsorbate crowds every other": "none", "self-limited growth, without the window's other conditions": {"rev-vdW-DF2": "none", "r²SCAN+rVV10": "none", "optB88-vdW": "175 to 275 °C", "RPBE": "150 to 300 °C"}}}